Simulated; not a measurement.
{"formula": "Ca2HfVO6", "space_group": "P2_1/c", "property": "phonon spectrum", "method": {"name": "harmonic phonons by finite displacements in r²SCAN+U", "program": "The DFT code for the forces and phonopy 4.13 for the interpolation, with our own scripts for the force constants and sums", "known_error": "In our tests of r²SCAN on magnetic insulators, mostly with a U, the highest optical frequency at Γ, without any longitudinal shift, was typically 1% from the measured one and at worst 35% (17 crystals), and the entropy, which lacks the spins' part, up to 22% too low (4)."}, "notes": ["The force constants are from frozen waves at 8 distinct wavevectors, on a superlattice that is at least 10 Å across.", "The LO–TO splitting is from Born charges and ε∞ found by perturbation theory with PBEsol+U, on the crystal as relaxed in PBEsol+U, with a U of 2.4 eV on V, so the longitudinal modes and the highest frequency are less sure than the rest.", "The sums over the modes are given whether or not the crystal survives to each temperature, and leave out anharmonicity, thermal expansion and the spins' part.", "An instability between the calculated wavevectors could be missed, as could a weak one to a uniform strain.", "The Debye temperature is that of a Debye spectrum with the same mean frequency, and can lie far from the usual one, which rests on the sound waves.", "The dispersion's lines are in the reciprocal axes of the conventional cell, and run from Γ up to the wave that doubles the primitive cell. A point with * is interpolated, which is least sure for the lowest branches, and can make a real mode imaginary. At ζ = 0 the longitudinal modes have their shift for that direction.", "Wavevectors q are in the reciprocal axes of the conventional cell.", "The values leave out spin–orbit coupling.", "The remaining notes are on the crystal's structure and ground state.", "r²SCAN+U can choose the wrong magnetic order, or give one to a crystal that really has none.", "A U can give moments to a compound with one d electron that really has none, as it does the metal SrVO₃, and VO₂, whose ions really pair."], "structure": {"cell": {"a": 5.431, "b": 5.534, "c": 9.508, "beta": 124.76}, "sites": [["Ca", "4e", 0.259, 0.0457, 0.7494], ["Hf", "2a", 0, 0, 0], ["V", "2d", 0.5, 0, 0.5], ["O", "4e", 0.1696, 0.0268, 0.2559], ["O", "4e", 0.2568, 0.6996, 0.0469], ["O", "4e", 0.354, 0.2185, 0.0441]], "relaxed_in": "r²SCAN+U (U = 1 eV on V)", "starting_structure": "a calculated one from the Alexandria database"}, "values": {"has_imaginary_modes": false, "highest_frequency_cm-1": 803, "optical_frequencies_at_gamma_cm-1": [84, 102, 111, 126, 145, 146, 157, 161, 173, 179, 180, 189, 190, 191, 206, 207, 211, 225, 227, 229, 232, 253, 256, 275, 284, 285, 292, 294, 311, 325, 327, 346, 346, 349, 357, 361, 362, 372, 429, 433, 439, 443, 445, 465, 488, 495, 509, 516, 532, 539, 543, 548, 551, 594, 724, 776, 803], "frequencies_at_zone_boundary_cm-1": {"q = (0, 0, 1/2)": [65, 65, 79, 79, 128, 128, 137, 137, 146, 146, 172, 172, 179, 179, 187, 187, 198, 198, 204, 204, 232, 232, 241, 241, 258, 258, 271, 271, 292, 292, 322, 322, 325, 325, 332, 332, 360, 360, 365, 365, 431, 431, 442, 442, 453, 453, 490, 490, 502, 502, 532, 532, 540, 540, 574, 574, 718, 718, 792, 792], "q = (1/2, 1/2, 1/2)": [81, 81, 89, 89, 97, 97, 138, 138, 140, 140, 156, 156, 166, 166, 187, 187, 204, 204, 230, 230, 246, 246, 253, 253, 267, 267, 270, 270, 286, 286, 319, 319, 323, 323, 359, 359, 368, 368, 372, 372, 423, 423, 432, 432, 469, 469, 471, 471, 507, 507, 523, 523, 538, 538, 572, 572, 740, 740, 770, 770], "q = (1/2, 0, 0)": [82, 91, 100, 112, 119, 125, 125, 134, 145, 157, 162, 178, 180, 182, 199, 204, 208, 211, 218, 230, 231, 242, 252, 257, 258, 270, 274, 276, 297, 299, 307, 320, 330, 340, 344, 358, 365, 366, 383, 396, 402, 402, 403, 416, 464, 468, 497, 507, 509, 512, 532, 548, 554, 559, 568, 571, 743, 745, 781, 786], "q = (1/2, 1/2, 0)": [89, 89, 102, 102, 109, 109, 135, 135, 146, 146, 149, 149, 160, 160, 186, 186, 219, 219, 227, 227, 232, 232, 236, 236, 283, 283, 286, 286, 296, 296, 316, 316, 347, 347, 354, 354, 365, 365, 392, 392, 398, 398, 415, 415, 472, 472, 493, 493, 509, 509, 524, 524, 542, 542, 572, 572, 750, 750, 764, 764], "q = (0, 1/2, 1/2)": [94, 94, 106, 106, 122, 122, 124, 124, 146, 146, 168, 168, 183, 183, 211, 211, 221, 221, 226, 226, 246, 246, 249, 249, 271, 271, 281, 281, 300, 300, 302, 302, 336, 336, 355, 355, 368, 368, 393, 393, 398, 398, 423, 423, 447, 447, 498, 498, 510, 510, 546, 546, 555, 555, 573, 573, 746, 746, 786, 786], "q = (1/2, 0, 1/2)": [95, 95, 102, 102, 114, 114, 139, 139, 153, 153, 159, 159, 191, 191, 198, 198, 212, 212, 219, 219, 234, 234, 244, 244, 257, 257, 273, 273, 302, 302, 315, 315, 332, 332, 347, 347, 363, 363, 388, 388, 398, 398, 409, 409, 484, 484, 499, 499, 514, 514, 521, 521, 545, 545, 576, 576, 743, 743, 780, 780], "q = (0, 1/2, 0)": [97, 97, 103, 103, 116, 116, 133, 133, 160, 160, 166, 166, 175, 175, 200, 200, 201, 201, 230, 230, 240, 240, 254, 254, 259, 259, 289, 289, 300, 300, 312, 312, 335, 335, 347, 347, 355, 355, 397, 397, 403, 403, 414, 414, 472, 472, 490, 490, 516, 516, 521, 521, 548, 548, 578, 578, 748, 748, 782, 782]}, "dispersion_cm-1": {"(ζ, 0, 0)": {"ζ = 0": [0, 0, 0, 84, 104, 126, 145, 145, 146, 157, 163, 173, 179, 180, 189, 190, 191, 206, 211, 219, 227, 229, 232, 251, 253, 256, 279, 284, 285, 294, 311, 313, 326, 327, 346, 346, 349, 361, 362, 371, 429, 433, 439, 443, 443, 465, 475, 487, 497, 509, 516, 538, 539, 543, 551, 594, 701, 724, 776, 803], "ζ = 1/4*": [67, 74, 90, 107, 110, 120, 139, 142, 151, 161, 164, 167, 174, 178, 193, 198, 201, 207, 217, 220, 227, 240, 246, 251, 264, 266, 267, 277, 297, 300, 304, 324, 330, 335, 337, 345, 352, 362, 368, 380, 403, 418, 424, 433, 453, 484, 493, 500, 503, 507, 529, 540, 541, 543, 563, 586, 716, 736, 777, 799], "ζ = 1/2": [82, 91, 100, 112, 119, 125, 125, 134, 145, 157, 162, 178, 180, 182, 199, 204, 208, 211, 218, 230, 231, 242, 252, 257, 258, 270, 274, 276, 297, 299, 307, 320, 330, 340, 344, 358, 365, 366, 383, 396, 402, 402, 403, 416, 464, 468, 497, 507, 509, 512, 532, 548, 554, 559, 568, 571, 743, 745, 781, 786]}, "(0, ζ, 0)": {"ζ = 0": [0, 0, 0, 96, 102, 111, 133, 145, 148, 159, 161, 173, 180, 189, 190, 191, 206, 206, 207, 219, 225, 229, 232, 232, 253, 275, 282, 285, 289, 292, 311, 323, 325, 337, 346, 346, 349, 357, 361, 372, 429, 430, 433, 443, 445, 465, 466, 488, 495, 512, 523, 532, 543, 548, 551, 594, 723, 724, 776, 803], "ζ = 1/4*": [59, 62, 99, 105, 108, 124, 129, 148, 151, 161, 167, 169, 176, 177, 185, 195, 200, 205, 217, 220, 223, 239, 243, 249, 261, 272, 280, 289, 297, 307, 311, 324, 325, 335, 335, 345, 350, 361, 362, 389, 414, 422, 427, 435, 447, 471, 484, 494, 507, 510, 522, 528, 545, 546, 559, 591, 732, 733, 775, 801], "ζ = 1/2": [97, 97, 103, 103, 116, 116, 133, 133, 160, 160, 166, 166, 175, 175, 200, 200, 201, 201, 230, 230, 240, 240, 254, 254, 259, 259, 289, 289, 300, 300, 312, 312, 335, 335, 347, 347, 355, 355, 397, 397, 403, 403, 414, 414, 472, 472, 490, 490, 516, 516, 521, 521, 548, 548, 578, 578, 748, 748, 782, 782]}, "(0, 0, ζ)": {"ζ = 0": [0, 0, 0, 84, 103, 113, 126, 145, 146, 157, 171, 173, 179, 180, 189, 190, 192, 206, 207, 211, 227, 229, 232, 253, 256, 263, 281, 284, 285, 294, 311, 311, 327, 328, 346, 346, 349, 357, 362, 371, 429, 433, 439, 443, 443, 464, 465, 487, 495, 509, 516, 539, 543, 548, 551, 594, 692, 724, 776, 803], "ζ = 1/4*": [39, 43, 77, 80, 98, 118, 139, 140, 142, 156, 171, 174, 177, 183, 189, 189, 193, 204, 206, 210, 220, 226, 244, 246, 262, 263, 267, 279, 290, 299, 305, 319, 325, 330, 339, 342, 354, 358, 364, 369, 429, 435, 440, 441, 446, 461, 472, 497, 497, 505, 519, 537, 540, 546, 558, 588, 702, 724, 781, 801], "ζ = 1/2": [65, 65, 79, 79, 128, 128, 137, 137, 146, 146, 172, 172, 179, 179, 187, 187, 198, 198, 204, 204, 232, 232, 241, 241, 258, 258, 271, 271, 292, 292, 322, 322, 325, 325, 332, 332, 360, 360, 365, 365, 431, 431, 442, 442, 453, 453, 490, 490, 502, 502, 532, 532, 540, 540, 574, 574, 718, 718, 792, 792]}}, "density_of_states": {"bin_width_cm-1": 50, "percent_of_modes": [0, 5, 10, 12, 12, 10, 10, 8, 6, 6, 10, 4, 0, 0, 3, 3, 0]}, "mean_frequency_cm-1": 336, "mean_frequency_by_element_cm-1": {"Ca": 206, "Hf": 162, "V": 314, "O": 412}, "debye_temperature_of_the_mean_frequency_K": 644, "widest_gap_cm-1": 98, "branch_groups": [{"branches": 56, "range_cm-1": [0, 594], "kinetic_energy_percent": {"O": 57, "Ca": 21, "Hf": 11, "V": 11}}, {"branches": 2, "range_cm-1": [692, 752], "kinetic_energy_percent": {"O": 94}}, {"branches": 2, "range_cm-1": [763, 803], "kinetic_energy_percent": {"O": 96}}], "zero_point_energy_meV_per_atom": 62.5, "vibrational_free_energy_meV_per_atom": {"50 K": 62, "100 K": 61, "200 K": 52, "298 K": 36, "600 K": -52, "1000 K": -225}, "vibrational_entropy_J_per_K_mol_atoms": {"50 K": 0.9, "100 K": 4.4, "200 K": 12.6, "298 K": 19.8, "600 K": 35.0, "1000 K": 47.3}, "isochoric_heat_capacity_J_per_K_mol_atoms": {"50 K": 2.5, "100 K": 8.0, "200 K": 15.9, "298 K": 19.7, "600 K": 23.3, "1000 K": 24.3}, "isochoric_specific_heat_at_298_K_J_per_g_K": 0.485, "mean_on_site_force_constant_N_per_m": {"Ca": 117, "Hf": 383, "V": 348, "O": 188}, "rms_displacement_along_one_axis_at_298_K_Å": {"Ca": 0.084, "Hf": 0.057, "V": 0.059, "O": 0.08}, "rms_displacement_along_one_axis_at_0_K_Å": {"Ca": 0.049, "Hf": 0.028, "V": 0.037, "O": 0.057}, "rms_displacement_by_axis_at_298_K_Å": {"Ca": {"a": 0.083, "b": 0.082, "c": 0.084}, "Hf": {"a": 0.06, "b": 0.055, "c": 0.057}, "V": {"a": 0.058, "b": 0.061, "c": 0.058}, "O": {"a": 0.079, "b": 0.079, "c": 0.08}}}, "ground_state": {"method": "r²SCAN+U", "program": "dft", "energy_above_hull_meV_per_atom": 26, "magnetic_order": "ferromagnetic"}, "notes_on_the_results": {"notes": ["The optical frequencies at Γ are without the shift of the longitudinal modes, which takes none above the highest.", "The zone's boundary is listed only where a wave doubles the cell. The softest mode there has 66% of its kinetic energy on Hf, 14% on Ca, 11% on V and 10% on O, and moves the atoms mostly along a. Hf moves furthest.", "The forces are those of its calculated ferromagnetic order at 0 K."]}, "run_times": {"this_property": ["r²SCAN+U single point, 145 runs (spin-polarised): from 30 s (20 atoms, 256 k-points) to 10 min (40 atoms, 128 k-points) on 16 vCPUs, summing to 8.8 h.", "PBEsol+U single point, 4 runs (20 atoms, spin-polarised): from 7 s (24 k-points, light settings) to 23 s (36 k-points) on 4 vCPUs (AMD EPYC), summing to 52 s.", "PBEsol+U single point, 2 runs (20 atoms, spin-polarised): 13 s (168 k-points) and 18 s (192 k-points) on 16 vCPUs (AMD EPYC).", "PBEsol+U search for the lowest filling of the orbitals, 2 runs (20 atoms, 12 k-points, spin-polarised, light settings): 11 to 84 s each on 4 vCPUs.", "PBEsol+U relaxation (20 atoms, 72 k-points, spin-polarised, 7 steps): 22 s on 16 vCPUs (AMD EPYC).", "PBEsol+U single point with band energies, 3 runs (20 atoms, 168 k-points, spin-polarised): from 12 s (bands at 10 k-points) to 44 s (bands at 181 k-points) on 16 vCPUs, summing to 74 s.", "PBEsol+U DFPT permittivity and Born charges with their ground state (20 atoms, 96 k-points, further k-points of its own for the field's response, spin-polarised): 2.6 min on 16 vCPUs (AMD EPYC).", "phonopy, phonon spectrum and thermal properties from given force constants (20 atoms): 14 s on 4 vCPUs (Intel Xeon).", "phonopy, phonon density of states from given force constants (20 atoms): 5 s on 4 vCPUs (Intel Xeon).", "phonopy, phonon dispersion from given force constants (20 atoms): 1 s on 4 vCPUs (Intel Xeon).", "Together these used 141 vCPU-hours."]}}